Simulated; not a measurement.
{"material": "amorphous Hf₀.₈Nb₀.₂O₁.₈N₀.₂ on 4H-SiC", "family": "amorphous insulators on GaN and silicon carbide", "design": {"channel": "4H-SiC", "host": "Hf", "guest": "Nb", "share": 0.2, "nitrogen": 0.1}, "what": "one periodic stack of amorphous Hf₀.₈Nb₀.₂O₁.₈N₀.₂ and 4H-SiC(0001), with two interfaces", "formula": "Hf24Nb6C120H24N8O63Si120", "method": "Quenched from the melt with the learned potential PET-MAD, and partly relaxed in r²SCAN with the channel's inner planes held. The barriers use this stack's line-up, HSE06 edges for the channel, and dielectric-dependent PBE0 edges for the vibrating glass. The channel is two mirrored halves, whose backs are capped with hydrogen and face each other across a gap.", "check_against_measurements": {"summary": "Barriers for holes were compared with 18 photoemission values from three groups, mostly of simple oxides on GaN. A change of insulator within one group's values was 0.63 eV off, against 1.03 eV for predicting no change, but among the metal oxides alone it was hardly better than predicting no change. Barriers for electrons failed the same check (1.6 eV off, no better than no change), and oxynitrides, the interface's own dipole and the other properties are unchecked.", "properties": {"barrier for holes": {"bar": "missed, with an error in a change of 0.63 eV, where 0.5 was allowed and predicting no change gives 1.03", "least_change_taken_as_resolved": "0.65 eV"}}, "failed": {"barrier for electrons": "an error in a change of 1.63 eV, against a bar of 0.50 and 1.60 for predicting no change"}}, "known_limit": "Against 12 measured cases on GaN and SiC, ten of this method's conduction edges were within about 0.8 eV, as often high as low. MgO's was about 3 eV too low, and that of an oxide of Al and Ti 1.5 eV too high. So a change in the barrier for electrons between insulators was no better than predicting none.", "caveats": ["By our own rule, a cell is partly crystallised if its cations' strongest Bragg peak is over half a perfect crystal's. Glassy ones have 0.15 to 0.4 of it, and some lie between.", "The hybrid's gaps of these glasses can miss those of real films by about 2 eV either way. Silica's is 9.9 eV against a measured 8.9 (Afanas'ev and Stesmans, 2000), and MgO's barriers on GaN are 2.3 eV for holes and 0.1 for electrons, against a measured 1.2 and 2.8 (Supardan and colleagues, 2019)."], "against_photoemission": "This very pair wasn't compared. In the check's HfO₂ on 4H-SiC, the insulator's conduction edge over the channel's valence edge is 0.23 eV above one group's measured value, and the barrier for holes is 0.57 eV above one group's measured value. Nitrogen moves the valence edge, and this design may miss by another amount.", "quench_ps": 13.8, "partly_crystallised": false, "strongest_bragg_peak_of_the_cations": 0.345, "barriers_ev": {"electrons": -0.175, "holes": 1.942}, "r2scan_gap_at_one_k_point_ev": 1.816, "largest_force_left_ev_angstrom": 0.111, "structure_from_learned_potential": {"lattice_angstrom": [[9.228, 5.328, 0.0], [-9.228, 5.328, 0.0], [0.0, 0.0, 43.853]], "sites_fractional": [["Si", 0.9986, 0.5044, 0.6254], ["Si", 0.1653, 0.8374, 0.6242], ["Si", 0.0004, 0.0032, 0.6257], ["Si", 0.1635, 0.3371, 0.626], ["Si", 0.3289, 0.6688, 0.6274], ["Si", 0.3315, 0.1724, 0.6261], ["Si", 0.5012, 0.5059, 0.624], ["Si", 0.6659, 0.8417, 0.6233], ["Si", 0.499, 0.0052, 0.6249], ["Si", 0.6657, 0.3372, 0.6254], ["Si", 0.834, 0.6738, 0.6253], ["Si", 0.8324, 0.1707, 0.6255], ["C", 0.1659, 0.6704, 0.6107], ["C", 0.3325, 0.0051, 0.6113], ["C", 0.1646, 0.1703, 0.611], ["C", 0.3323, 0.5035, 0.6118], ["C", 0.4959, 0.8354, 0.611], ["C", 0.4993, 0.3377, 0.6105], ["C", 0.6673, 0.673, 0.6106], ["C", 0.8351, 0.0051, 0.6106], ["C", 0.6665, 0.1711, 0.6106], ["C", 0.8321, 0.5054, 0.6114], ["C", 0.9989, 0.8372, 0.6104], ["C", 0.9985, 0.3371, 0.611], ["Si", 0.1668, 0.6673, 0.5678], ["Si", 0.3332, 0.001, 0.5679], ["Si", 0.1661, 0.1672, 0.5679], ["Si", 0.3328, 0.5004, 0.5681], ["Si", 0.4985, 0.8332, 0.5678], ["Si", 0.4996, 0.3337, 0.5677], ["Si", 0.667, 0.6676, 0.5674], ["Si", 0.8342, 0.0012, 0.5676], ["Si", 0.6668, 0.1676, 0.5677], ["Si", 0.8331, 0.501, 0.568], ["Si", 0.9996, 0.8339, 0.5675], ["Si", 0.9997, 0.3337, 0.5679], ["C", 0.1667, 0.5, 0.5533], ["C", 0.3333, 0.8333, 0.5533], ["C", 0.1667, 1.0, 0.5533], ["C", 0.3333, 0.3333, 0.5533], ["C", 0.5, 0.6667, 0.5533], ["C", 0.5, 0.1667, 0.5533], ["C", 0.6667, 0.5, 0.5533], ["C", 0.8333, 0.8333, 0.5533], ["C", 0.6667, 1.0, 0.5533], ["C", 0.8333, 0.3333, 0.5533], ["C", 0.0, 0.6667, 0.5533], ["C", 0.0, 0.1667, 0.5533], ["Si", 0.1667, 0.5, 0.5101], ["Si", 0.3333, 0.8333, 0.5101], ["Si", 0.1667, 1.0, 0.5101], ["Si", 0.3333, 0.3333, 0.5101], ["Si", 0.5, 0.6667, 0.5101], ["Si", 0.5, 0.1667, 0.5101], ["Si", 0.6667, 0.5, 0.5101], ["Si", 0.8333, 0.8333, 0.5101], ["Si", 0.6667, 1.0, 0.5101], ["Si", 0.8333, 0.3333, 0.5101], ["Si", 0.0, 0.6667, 0.5101], ["Si", 0.0, 0.1667, 0.5101], ["C", 0.1667, 0.6667, 0.4957], ["C", 0.3333, 0.0, 0.4957], ["C", 0.1667, 0.1667, 0.4957], ["C", 0.3333, 0.5, 0.4957], ["C", 0.5, 0.8333, 0.4957], ["C", 0.5, 0.3333, 0.4957], ["C", 0.6667, 0.6667, 0.4957], ["C", 0.8333, 0.0, 0.4957], ["C", 0.6667, 0.1667, 0.4957], ["C", 0.8333, 0.5, 0.4957], ["C", 0.0, 0.8333, 0.4957], ["C", 0.0, 0.3333, 0.4957], ["Si", 0.1667, 0.6667, 0.4526], ["Si", 0.3333, 0.0, 0.4526], ["Si", 0.1667, 0.1667, 0.4526], ["Si", 0.3333, 0.5, 0.4526], ["Si", 0.5, 0.8333, 0.4526], ["Si", 0.5, 0.3333, 0.4526], ["Si", 0.6667, 0.6667, 0.4526], ["Si", 0.8333, 0.0, 0.4526], ["Si", 0.6667, 0.1667, 0.4526], ["Si", 0.8333, 0.5, 0.4526], ["Si", 0.0, 0.8333, 0.4526], ["Si", 0.0, 0.3333, 0.4526], ["C", 1.0, 0.5, 0.4384], ["C", 0.1667, 0.8333, 0.4384], ["C", 0.0, 0.0, 0.4384], ["C", 0.1667, 0.3333, 0.4384], ["C", 0.3333, 0.6667, 0.4384], ["C", 0.3333, 0.1667, 0.4384], ["C", 0.5, 0.5, 0.4384], ["C", 0.6667, 0.8333, 0.4384], ["C", 0.5, 1.0, 0.4384], ["C", 0.6667, 0.3333, 0.4384], ["C", 0.8333, 0.6667, 0.4384], ["C", 0.8333, 0.1667, 0.4384], ["Si", 1.0, 0.5, 0.3952], ["Si", 0.1667, 0.8333, 0.3952], ["Si", 0.0, 0.0, 0.3952], ["Si", 0.1667, 0.3333, 0.3952], ["Si", 0.3333, 0.6667, 0.3952], ["Si", 0.3333, 0.1667, 0.3952], ["Si", 0.5, 0.5, 0.3952], ["Si", 0.6667, 0.8333, 0.3952], ["Si", 0.5, 1.0, 0.3952], ["Si", 0.6667, 0.3333, 0.3952], ["Si", 0.8333, 0.6667, 0.3952], ["Si", 0.8333, 0.1667, 0.3952], ["C", 0.1667, 0.6667, 0.3809], ["C", 0.3333, 0.0, 0.3809], ["C", 0.1667, 0.1667, 0.3809], ["C", 0.3333, 0.5, 0.3809], ["C", 0.5, 0.8333, 0.3809], ["C", 0.5, 0.3333, 0.3809], ["C", 0.6667, 0.6667, 0.3809], ["C", 0.8333, 0.0, 0.3809], ["C", 0.6667, 0.1667, 0.3809], ["C", 0.8333, 0.5, 0.3809], ["C", 0.0, 0.8333, 0.3809], ["C", 0.0, 0.3333, 0.3809], ["H", 0.1667, 0.6667, 0.3565], ["H", 0.3333, 0.0, 0.3565], ["H", 0.1667, 0.1667, 0.3565], ["H", 0.3333, 0.5, 0.3565], ["H", 0.5, 0.8333, 0.3565], ["H", 0.5, 0.3333, 0.3565], ["H", 0.6667, 0.6667, 0.3565], ["H", 0.8333, 0.0, 0.3565], ["H", 0.6667, 0.1667, 0.3565], ["H", 0.8333, 0.5, 0.3565], ["H", 0.0, 0.8333, 0.3565], ["H", 0.0, 0.3333, 0.3565], ["Si", 0.9982, 0.5016, 1.0], ["Si", 0.169, 0.8353, 0.9991], ["Si", 0.0053, 0.0042, 0.9977], ["Si", 0.1678, 0.3332, 0.0024], ["Si", 0.3329, 0.669, 0.9989], ["Si", 0.3364, 0.1686, 0.001], ["Si", 0.5024, 0.5039, 0.0004], ["Si", 0.6654, 0.8321, 0.9996], ["Si", 0.4983, 0.0015, 0.0006], ["Si", 0.6671, 0.3341, 0.9997], ["Si", 0.8322, 0.6704, 0.9983], ["Si", 0.8266, 0.1628, 0.0025], ["C", 0.1664, 0.667, 0.0136], ["C", 0.3331, 0.0004, 0.0149], ["C", 0.1681, 0.1675, 0.0148], ["C", 0.3337, 0.5028, 0.0142], ["C", 0.4989, 0.8341, 0.0137], ["C", 0.5021, 0.3367, 0.0142], ["C", 0.6672, 0.6682, 0.0148], ["C", 0.8349, 0.9992, 0.0134], ["C", 0.6634, 0.1666, 0.0154], ["C", 0.833, 0.5028, 0.0134], ["C", 0.0015, 0.8357, 0.0126], ["C", 0.9979, 0.3325, 0.0142], ["Si", 0.1667, 0.6669, 0.0571], ["Si", 0.3332, 0.9998, 0.0576], ["Si", 0.1666, 0.1662, 0.0576], ["Si", 0.3338, 0.501, 0.0575], ["Si", 0.4995, 0.8332, 0.0571], ["Si", 0.5007, 0.3342, 0.0573], ["Si", 0.667, 0.6669, 0.0574], ["Si", 0.8339, 0.9993, 0.057], ["Si", 0.6656, 0.1665, 0.058], ["Si", 0.8332, 0.5009, 0.0569], ["Si", 0.0002, 0.8339, 0.0565], ["Si", 0.9996, 0.3333, 0.0576], ["C", 0.1667, 0.5, 0.0716], ["C", 0.3333, 0.8333, 0.0716], ["C", 0.1667, 1.0, 0.0716], ["C", 0.3333, 0.3333, 0.0716], ["C", 0.5, 0.6667, 0.0716], ["C", 0.5, 0.1667, 0.0716], ["C", 0.6667, 0.5, 0.0716], ["C", 0.8333, 0.8333, 0.0716], ["C", 0.6667, 1.0, 0.0716], ["C", 0.8333, 0.3333, 0.0716], ["C", 0.0, 0.6667, 0.0716], ["C", 0.0, 0.1667, 0.0716], ["Si", 0.1667, 0.5, 0.1148], ["Si", 0.3333, 0.8333, 0.1148], ["Si", 0.1667, 1.0, 0.1148], ["Si", 0.3333, 0.3333, 0.1148], ["Si", 0.5, 0.6667, 0.1148], ["Si", 0.5, 0.1667, 0.1148], ["Si", 0.6667, 0.5, 0.1148], ["Si", 0.8333, 0.8333, 0.1148], ["Si", 0.6667, 1.0, 0.1148], ["Si", 0.8333, 0.3333, 0.1148], ["Si", 0.0, 0.6667, 0.1148], ["Si", 0.0, 0.1667, 0.1148], ["C", 0.1667, 0.6667, 0.1292], ["C", 0.3333, 0.0, 0.1292], ["C", 0.1667, 0.1667, 0.1292], ["C", 0.3333, 0.5, 0.1292], ["C", 0.5, 0.8333, 0.1292], ["C", 0.5, 0.3333, 0.1292], ["C", 0.6667, 0.6667, 0.1292], ["C", 0.8333, 0.0, 0.1292], ["C", 0.6667, 0.1667, 0.1292], ["C", 0.8333, 0.5, 0.1292], ["C", 0.0, 0.8333, 0.1292], ["C", 0.0, 0.3333, 0.1292], ["Si", 0.1667, 0.6667, 0.1723], ["Si", 0.3333, 0.0, 0.1723], ["Si", 0.1667, 0.1667, 0.1723], ["Si", 0.3333, 0.5, 0.1723], ["Si", 0.5, 0.8333, 0.1723], ["Si", 0.5, 0.3333, 0.1723], ["Si", 0.6667, 0.6667, 0.1723], ["Si", 0.8333, 0.0, 0.1723], ["Si", 0.6667, 0.1667, 0.1723], ["Si", 0.8333, 0.5, 0.1723], ["Si", 0.0, 0.8333, 0.1723], ["Si", 0.0, 0.3333, 0.1723], ["C", 1.0, 0.5, 0.1865], ["C", 0.1667, 0.8333, 0.1865], ["C", 0.0, 0.0, 0.1865], ["C", 0.1667, 0.3333, 0.1865], ["C", 0.3333, 0.6667, 0.1865], ["C", 0.3333, 0.1667, 0.1865], ["C", 0.5, 0.5, 0.1865], ["C", 0.6667, 0.8333, 0.1865], ["C", 0.5, 1.0, 0.1865], ["C", 0.6667, 0.3333, 0.1865], ["C", 0.8333, 0.6667, 0.1865], ["C", 0.8333, 0.1667, 0.1865], ["Si", 1.0, 0.5, 0.2297], ["Si", 0.1667, 0.8333, 0.2297], ["Si", 0.0, 0.0, 0.2297], ["Si", 0.1667, 0.3333, 0.2297], ["Si", 0.3333, 0.6667, 0.2297], ["Si", 0.3333, 0.1667, 0.2297], ["Si", 0.5, 0.5, 0.2297], ["Si", 0.6667, 0.8333, 0.2297], ["Si", 0.5, 1.0, 0.2297], ["Si", 0.6667, 0.3333, 0.2297], ["Si", 0.8333, 0.6667, 0.2297], ["Si", 0.8333, 0.1667, 0.2297], ["C", 0.1667, 0.6667, 0.244], ["C", 0.3333, 0.0, 0.244], ["C", 0.1667, 0.1667, 0.244], ["C", 0.3333, 0.5, 0.244], ["C", 0.5, 0.8333, 0.244], ["C", 0.5, 0.3333, 0.244], ["C", 0.6667, 0.6667, 0.244], ["C", 0.8333, 0.0, 0.244], ["C", 0.6667, 0.1667, 0.244], ["C", 0.8333, 0.5, 0.244], ["C", 0.0, 0.8333, 0.244], ["C", 0.0, 0.3333, 0.244], ["H", 0.1667, 0.6667, 0.2684], ["H", 0.3333, 0.0, 0.2684], ["H", 0.1667, 0.1667, 0.2684], ["H", 0.3333, 0.5, 0.2684], ["H", 0.5, 0.8333, 0.2684], ["H", 0.5, 0.3333, 0.2684], ["H", 0.6667, 0.6667, 0.2684], ["H", 0.8333, 0.0, 0.2684], ["H", 0.6667, 0.1667, 0.2684], ["H", 0.8333, 0.5, 0.2684], ["H", 0.0, 0.8333, 0.2684], ["H", 0.0, 0.3333, 0.2684], ["O", 0.0446, 0.4146, 0.725], ["O", 0.2245, 0.1971, 0.7755], ["Hf", 0.5168, 0.4161, 0.8878], ["Hf", 0.5017, 0.343, 0.6875], ["O", 0.5725, 0.5406, 0.8496], ["Hf", 0.1994, 0.1109, 0.9305], ["O", 0.1673, 0.3352, 0.964], ["O", 0.821, 0.6783, 0.9614], ["O", 0.577, 0.2675, 0.9023], ["N", 0.3907, 0.2313, 0.8533], ["O", 0.3094, 0.6586, 0.731], ["O", 0.4598, 0.1965, 0.7796], ["O", 0.7224, 0.2083, 0.7832], ["O", 0.656, 0.3392, 0.6625], ["Nb", 0.4748, 0.8023, 0.7449], ["O", 0.8124, 0.163, 0.9647], ["O", 0.6667, 0.8526, 0.661], ["O", 0.466, 0.9363, 0.7782], ["O", 0.5581, 0.2795, 0.7271], ["O", 0.6129, 0.1095, 0.8448], ["Nb", 0.5679, 0.1409, 0.754], ["Hf", 0.6994, 0.7128, 0.931], ["O", 0.7947, 0.4618, 0.8338], ["Hf", 0.4842, 0.92, 0.8221], ["Hf", 0.9867, 0.3231, 0.9421], ["O", 0.2163, 0.3518, 0.8459], ["N", 0.8445, 0.2078, 0.9054], ["O", 0.3629, 0.6961, 0.8311], ["Hf", 0.4586, 0.3661, 0.7572], ["O", 0.038, 0.7267, 0.8591], ["Hf", 0.3387, 0.5035, 0.9347], ["O", 0.3381, 0.165, 0.9643], ["O", 0.5238, 0.5214, 0.6624], ["O", 0.4977, 0.0042, 0.9624], ["O", 0.8354, 0.6953, 0.6636], ["Hf", 0.8424, 0.3132, 0.823], ["Hf", 0.1783, 0.6533, 0.8581], ["O", 0.7429, 0.1713, 0.7266], ["O", 0.6604, 0.8234, 0.9628], ["O", 0.0105, 0.0013, 0.6638], ["Nb", 0.0293, 0.8267, 0.6946], ["O", 0.0105, 0.1521, 0.7279], ["Hf", 0.8036, 0.6367, 0.8518], ["Hf", 0.5207, 0.6423, 0.8175], ["O", 0.4865, 0.9807, 0.7241], ["N", 0.1329, 0.9935, 0.7203], ["Hf", 0.1602, 0.1831, 0.6902], ["O", 0.3378, 0.3217, 0.9153], ["Hf", 0.9232, 0.2616, 0.7533], ["O", 0.8822, 0.1321, 0.8453], ["O", 0.6246, 0.8423, 0.7153], ["O", 0.2534, 0.6964, 0.899], ["Hf", 0.4523, 0.0925, 0.8751], ["Hf", 0.0442, 0.2697, 0.8751], ["Hf", 0.1145, 0.9526, 0.8644], ["O", 0.7339, 0.5802, 0.8956], ["Nb", 0.8756, 0.959, 0.8154], ["N", 0.5588, 0.7244, 0.7732], ["Hf", 0.1427, 0.5712, 0.696], ["N", 0.8993, 0.076, 0.7831], ["O", 0.1891, 0.8386, 0.9622], ["O", 0.6638, 0.5007, 0.773], ["O", 0.0295, 0.0236, 0.9604], ["O", 0.3324, 0.6689, 0.9603], ["O", 0.0283, 0.4415, 0.855], ["N", 0.3303, 0.1887, 0.6649], ["O", 0.508, 0.0086, 0.662], ["O", 0.7573, 0.8799, 0.904], ["Hf", 0.6527, 0.1694, 0.9333], ["O", 0.6666, 0.3184, 0.9629], ["O", 0.0841, 0.1056, 0.8901], ["O", 0.951, 0.8659, 0.7781], ["O", 0.6479, 0.8797, 0.8354], ["O", 0.4999, 0.5173, 0.9629], ["O", 0.3148, 0.9144, 0.8452], ["O", 0.1513, 0.8384, 0.6615], ["O", 0.1035, 0.0622, 0.8261], ["O", 0.8208, 0.1561, 0.6625], ["O", 0.8438, 0.7789, 0.7192], ["O", 0.3294, 0.3139, 0.7184], ["Hf", 0.6587, 0.0263, 0.6896], ["Nb", 0.2847, 0.2581, 0.8223], ["N", 0.2572, 0.9847, 0.9039], ["O", 0.9029, 0.8613, 0.857], ["O", 0.5025, 0.597, 0.9065], ["Hf", 0.7166, 0.0075, 0.8806], ["Hf", 0.7373, 0.6966, 0.7616], ["Hf", 0.6712, 0.7007, 0.6895], ["O", 0.5796, 0.55, 0.7223], ["O", 0.0016, 0.5076, 0.6621], ["O", 0.4031, 0.4377, 0.7982], ["N", 0.5334, 0.986, 0.9035], ["Hf", 0.3299, 0.8575, 0.9299], ["O", 0.1447, 0.4103, 0.9102], ["O", 0.9947, 0.4889, 0.9623], ["O", 0.3126, 0.6577, 0.6644], ["Nb", 0.0636, 0.0467, 0.7558], ["O", 0.1548, 0.3331, 0.6635], ["O", 0.0651, 0.6962, 0.7138], ["O", 0.9892, 0.3824, 0.792], ["O", 0.7482, 0.7286, 0.8117]]}, "structure_after_r2scan": {"lattice_angstrom": [[9.228, 5.328, 0.0], [-9.228, 5.328, 0.0], [0.0, 0.0, 43.853]], "sites_fractional": [["Si", 0.9992, 0.5008, 0.625], ["Si", 0.1669, 0.8347, 0.6236], ["Si", 0.0014, 0.0009, 0.6257], ["Si", 0.1648, 0.3351, 0.6263], ["Si", 0.3302, 0.6655, 0.6268], ["Si", 0.3327, 0.1703, 0.626], ["Si", 0.5028, 0.5024, 0.6241], ["Si", 0.6668, 0.837, 0.623], ["Si", 0.5003, 0.0017, 0.6248], ["Si", 0.6663, 0.3339, 0.6251], ["Si", 0.8372, 0.6709, 0.6245], ["Si", 0.8317, 0.1661, 0.6255], ["C", 0.1666, 0.6675, 0.6106], ["C", 0.3339, 0.0029, 0.6113], ["C", 0.1655, 0.1688, 0.6112], ["C", 0.3337, 0.5004, 0.6119], ["C", 0.4974, 0.8326, 0.6109], ["C", 0.5004, 0.335, 0.6104], ["C", 0.6689, 0.6697, 0.6106], ["C", 0.8354, 0.0016, 0.6106], ["C", 0.667, 0.1682, 0.6106], ["C", 0.833, 0.502, 0.6112], ["C", 0.0008, 0.8356, 0.6102], ["C", 0.999, 0.3335, 0.6113], ["Si", 0.1669, 0.6667, 0.5677], ["Si", 0.3337, 0.0008, 0.5678], ["Si", 0.1663, 0.1672, 0.568], ["Si", 0.333, 0.4996, 0.5681], ["Si", 0.4988, 0.8328, 0.5677], ["Si", 0.4996, 0.3332, 0.5676], ["Si", 0.6672, 0.667, 0.5673], ["Si", 0.8342, 0.0006, 0.5676], ["Si", 0.6668, 0.167, 0.5677], ["Si", 0.8333, 0.5003, 0.5678], ["Si", 0.9999, 0.8338, 0.5673], ["Si", 0.9997, 0.3329, 0.568], ["C", 0.1667, 0.5, 0.5533], ["C", 0.3333, 0.8333, 0.5533], ["C", 0.1667, 1.0, 0.5533], ["C", 0.3333, 0.3333, 0.5533], ["C", 0.5, 0.6667, 0.5533], ["C", 0.5, 0.1667, 0.5533], ["C", 0.6667, 0.5, 0.5533], ["C", 0.8333, 0.8333, 0.5533], ["C", 0.6667, 1.0, 0.5533], ["C", 0.8333, 0.3333, 0.5533], ["C", 0.0, 0.6667, 0.5533], ["C", 0.0, 0.1667, 0.5533], ["Si", 0.1667, 0.5, 0.5101], ["Si", 0.3333, 0.8333, 0.5101], ["Si", 0.1667, 1.0, 0.5101], ["Si", 0.3333, 0.3333, 0.5101], ["Si", 0.5, 0.6667, 0.5101], ["Si", 0.5, 0.1667, 0.5101], ["Si", 0.6667, 0.5, 0.5101], ["Si", 0.8333, 0.8333, 0.5101], ["Si", 0.6667, 1.0, 0.5101], ["Si", 0.8333, 0.3333, 0.5101], ["Si", 0.0, 0.6667, 0.5101], ["Si", 0.0, 0.1667, 0.5101], ["C", 0.1667, 0.6667, 0.4957], ["C", 0.3333, 0.0, 0.4957], ["C", 0.1667, 0.1667, 0.4957], ["C", 0.3333, 0.5, 0.4957], ["C", 0.5, 0.8333, 0.4957], ["C", 0.5, 0.3333, 0.4957], ["C", 0.6667, 0.6667, 0.4957], ["C", 0.8333, 0.0, 0.4957], ["C", 0.6667, 0.1667, 0.4957], ["C", 0.8333, 0.5, 0.4957], ["C", 0.0, 0.8333, 0.4957], ["C", 0.0, 0.3333, 0.4957], ["Si", 0.1667, 0.6667, 0.4526], ["Si", 0.3333, 0.0, 0.4526], ["Si", 0.1667, 0.1667, 0.4526], ["Si", 0.3333, 0.5, 0.4526], ["Si", 0.5, 0.8333, 0.4526], ["Si", 0.5, 0.3333, 0.4526], ["Si", 0.6667, 0.6667, 0.4526], ["Si", 0.8333, 0.0, 0.4526], ["Si", 0.6667, 0.1667, 0.4526], ["Si", 0.8333, 0.5, 0.4526], ["Si", 0.0, 0.8333, 0.4526], ["Si", 0.0, 0.3333, 0.4526], ["C", 1.0, 0.5, 0.4384], ["C", 0.1667, 0.8333, 0.4384], ["C", 0.0, 0.0, 0.4384], ["C", 0.1667, 0.3333, 0.4384], ["C", 0.3333, 0.6667, 0.4384], ["C", 0.3333, 0.1667, 0.4384], ["C", 0.5, 0.5, 0.4384], ["C", 0.6667, 0.8333, 0.4384], ["C", 0.5, 1.0, 0.4384], ["C", 0.6667, 0.3333, 0.4384], ["C", 0.8333, 0.6667, 0.4384], ["C", 0.8333, 0.1667, 0.4384], ["Si", 1.0, 0.5, 0.3952], ["Si", 0.1667, 0.8333, 0.3952], ["Si", 0.0, 0.0, 0.3952], ["Si", 0.1667, 0.3333, 0.3952], ["Si", 0.3333, 0.6667, 0.3952], ["Si", 0.3333, 0.1667, 0.3952], ["Si", 0.5, 0.5, 0.3952], ["Si", 0.6667, 0.8333, 0.3952], ["Si", 0.5, 1.0, 0.3952], ["Si", 0.6667, 0.3333, 0.3952], ["Si", 0.8333, 0.6667, 0.3952], ["Si", 0.8333, 0.1667, 0.3952], ["C", 0.1667, 0.6667, 0.3809], ["C", 0.3333, 0.0, 0.3809], ["C", 0.1667, 0.1667, 0.3809], ["C", 0.3333, 0.5, 0.3809], ["C", 0.5, 0.8333, 0.3809], ["C", 0.5, 0.3333, 0.3809], ["C", 0.6667, 0.6667, 0.3809], ["C", 0.8333, 0.0, 0.3809], ["C", 0.6667, 0.1667, 0.3809], ["C", 0.8333, 0.5, 0.3809], ["C", 0.0, 0.8333, 0.3809], ["C", 0.0, 0.3333, 0.3809], ["H", 0.1667, 0.6667, 0.3565], ["H", 0.3333, 0.0, 0.3565], ["H", 0.1667, 0.1667, 0.3565], ["H", 0.3333, 0.5, 0.3565], ["H", 0.5, 0.8333, 0.3565], ["H", 0.5, 0.3333, 0.3565], ["H", 0.6667, 0.6667, 0.3565], ["H", 0.8333, 0.0, 0.3565], ["H", 0.6667, 0.1667, 0.3565], ["H", 0.8333, 0.5, 0.3565], ["H", 0.0, 0.8333, 0.3565], ["H", 0.0, 0.3333, 0.3565], ["Si", 0.998, 0.4989, 0.9995], ["Si", 0.1685, 0.8328, 0.9991], ["Si", 0.0046, 0.0012, 0.9979], ["Si", 0.1672, 0.3306, 0.0023], ["Si", 0.3325, 0.6653, 0.9993], ["Si", 0.3357, 0.1656, 0.0007], ["Si", 0.5013, 0.501, 0.9999], ["Si", 0.6653, 0.8291, 0.9992], ["Si", 0.4971, 0.9976, 0.0011], ["Si", 0.6664, 0.3302, 0.9991], ["Si", 0.8319, 0.6665, 0.9983], ["Si", 0.8262, 0.1599, 0.0026], ["C", 0.1659, 0.6644, 0.0135], ["C", 0.3326, 0.9982, 0.015], ["C", 0.168, 0.1655, 0.0147], ["C", 0.3333, 0.4999, 0.0141], ["C", 0.4989, 0.8311, 0.0137], ["C", 0.5017, 0.3342, 0.0137], ["C", 0.6666, 0.6652, 0.0145], ["C", 0.8343, 0.9965, 0.0134], ["C", 0.6629, 0.1637, 0.0154], ["C", 0.8325, 0.4994, 0.0131], ["C", 0.0008, 0.8327, 0.0126], ["C", 0.9977, 0.3304, 0.0142], ["Si", 0.1664, 0.6664, 0.057], ["Si", 0.333, 0.9995, 0.0576], ["Si", 0.1666, 0.1658, 0.0575], ["Si", 0.3337, 0.5004, 0.0574], ["Si", 0.4996, 0.8326, 0.0571], ["Si", 0.5008, 0.3339, 0.0571], ["Si", 0.6668, 0.6662, 0.0572], ["Si", 0.8337, 0.9986, 0.057], ["Si", 0.6654, 0.166, 0.0579], ["Si", 0.833, 0.5001, 0.0567], ["Si", 0.0001, 0.8333, 0.0565], ["Si", 0.9994, 0.3329, 0.0576], ["C", 0.1667, 0.5, 0.0716], ["C", 0.3333, 0.8333, 0.0716], ["C", 0.1667, 1.0, 0.0716], ["C", 0.3333, 0.3333, 0.0716], ["C", 0.5, 0.6667, 0.0716], ["C", 0.5, 0.1667, 0.0716], ["C", 0.6667, 0.5, 0.0716], ["C", 0.8333, 0.8333, 0.0716], ["C", 0.6667, 1.0, 0.0716], ["C", 0.8333, 0.3333, 0.0716], ["C", 0.0, 0.6667, 0.0716], ["C", 0.0, 0.1667, 0.0716], ["Si", 0.1667, 0.5, 0.1148], ["Si", 0.3333, 0.8333, 0.1148], ["Si", 0.1667, 1.0, 0.1148], ["Si", 0.3333, 0.3333, 0.1148], ["Si", 0.5, 0.6667, 0.1148], ["Si", 0.5, 0.1667, 0.1148], ["Si", 0.6667, 0.5, 0.1148], ["Si", 0.8333, 0.8333, 0.1148], ["Si", 0.6667, 1.0, 0.1148], ["Si", 0.8333, 0.3333, 0.1148], ["Si", 0.0, 0.6667, 0.1148], ["Si", 0.0, 0.1667, 0.1148], ["C", 0.1667, 0.6667, 0.1292], ["C", 0.3333, 0.0, 0.1292], ["C", 0.1667, 0.1667, 0.1292], ["C", 0.3333, 0.5, 0.1292], ["C", 0.5, 0.8333, 0.1292], ["C", 0.5, 0.3333, 0.1292], ["C", 0.6667, 0.6667, 0.1292], ["C", 0.8333, 0.0, 0.1292], ["C", 0.6667, 0.1667, 0.1292], ["C", 0.8333, 0.5, 0.1292], ["C", 0.0, 0.8333, 0.1292], ["C", 0.0, 0.3333, 0.1292], ["Si", 0.1667, 0.6667, 0.1723], ["Si", 0.3333, 0.0, 0.1723], ["Si", 0.1667, 0.1667, 0.1723], ["Si", 0.3333, 0.5, 0.1723], ["Si", 0.5, 0.8333, 0.1723], ["Si", 0.5, 0.3333, 0.1723], ["Si", 0.6667, 0.6667, 0.1723], ["Si", 0.8333, 0.0, 0.1723], ["Si", 0.6667, 0.1667, 0.1723], ["Si", 0.8333, 0.5, 0.1723], ["Si", 0.0, 0.8333, 0.1723], ["Si", 0.0, 0.3333, 0.1723], ["C", 1.0, 0.5, 0.1865], ["C", 0.1667, 0.8333, 0.1865], ["C", 0.0, 0.0, 0.1865], ["C", 0.1667, 0.3333, 0.1865], ["C", 0.3333, 0.6667, 0.1865], ["C", 0.3333, 0.1667, 0.1865], ["C", 0.5, 0.5, 0.1865], ["C", 0.6667, 0.8333, 0.1865], ["C", 0.5, 1.0, 0.1865], ["C", 0.6667, 0.3333, 0.1865], ["C", 0.8333, 0.6667, 0.1865], ["C", 0.8333, 0.1667, 0.1865], ["Si", 1.0, 0.5, 0.2297], ["Si", 0.1667, 0.8333, 0.2297], ["Si", 0.0, 0.0, 0.2297], ["Si", 0.1667, 0.3333, 0.2297], ["Si", 0.3333, 0.6667, 0.2297], ["Si", 0.3333, 0.1667, 0.2297], ["Si", 0.5, 0.5, 0.2297], ["Si", 0.6667, 0.8333, 0.2297], ["Si", 0.5, 1.0, 0.2297], ["Si", 0.6667, 0.3333, 0.2297], ["Si", 0.8333, 0.6667, 0.2297], ["Si", 0.8333, 0.1667, 0.2297], ["C", 0.1667, 0.6667, 0.244], ["C", 0.3333, 0.0, 0.244], ["C", 0.1667, 0.1667, 0.244], ["C", 0.3333, 0.5, 0.244], ["C", 0.5, 0.8333, 0.244], ["C", 0.5, 0.3333, 0.244], ["C", 0.6667, 0.6667, 0.244], ["C", 0.8333, 0.0, 0.244], ["C", 0.6667, 0.1667, 0.244], ["C", 0.8333, 0.5, 0.244], ["C", 0.0, 0.8333, 0.244], ["C", 0.0, 0.3333, 0.244], ["H", 0.1667, 0.6667, 0.2684], ["H", 0.3333, 0.0, 0.2684], ["H", 0.1667, 0.1667, 0.2684], ["H", 0.3333, 0.5, 0.2684], ["H", 0.5, 0.8333, 0.2684], ["H", 0.5, 0.3333, 0.2684], ["H", 0.6667, 0.6667, 0.2684], ["H", 0.8333, 0.0, 0.2684], ["H", 0.6667, 0.1667, 0.2684], ["H", 0.8333, 0.5, 0.2684], ["H", 0.0, 0.8333, 0.2684], ["H", 0.0, 0.3333, 0.2684], ["O", 0.0444, 0.379, 0.7239], ["O", 0.2167, 0.1611, 0.7756], ["Hf", 0.5086, 0.3926, 0.8886], ["Hf", 0.5063, 0.3345, 0.6884], ["O", 0.5684, 0.5118, 0.8497], ["Hf", 0.196, 0.0914, 0.9306], ["O", 0.1651, 0.3329, 0.964], ["O", 0.8206, 0.6696, 0.9613], ["O", 0.5664, 0.2434, 0.9024], ["N", 0.3855, 0.2044, 0.8534], ["O", 0.3129, 0.6291, 0.7287], ["O", 0.4512, 0.1572, 0.7793], ["O", 0.7185, 0.1796, 0.7832], ["O", 0.6566, 0.334, 0.6623], ["Nb", 0.4752, 0.7714, 0.7444], ["O", 0.8125, 0.1571, 0.9649], ["O", 0.6682, 0.8412, 0.661], ["O", 0.4667, 0.903, 0.7781], ["O", 0.5508, 0.2479, 0.7268], ["O", 0.6057, 0.0765, 0.8452], ["Nb", 0.5653, 0.1106, 0.7533], ["Hf", 0.69, 0.6936, 0.9319], ["O", 0.7946, 0.4351, 0.8342], ["Hf", 0.4808, 0.8892, 0.8221], ["Hf", 0.9839, 0.3158, 0.9422], ["O", 0.2076, 0.3204, 0.8456], ["N", 0.8404, 0.1889, 0.9053], ["O", 0.3618, 0.6667, 0.8318], ["Hf", 0.4494, 0.3264, 0.7583], ["O", 0.0342, 0.6982, 0.861], ["Hf", 0.3309, 0.4956, 0.9332], ["O", 0.337, 0.1596, 0.964], ["O", 0.5278, 0.5144, 0.6623], ["O", 0.4942, 0.9949, 0.9629], ["O", 0.8444, 0.6895, 0.663], ["Hf", 0.8436, 0.2876, 0.8226], ["Hf", 0.1814, 0.6328, 0.8598], ["O", 0.7412, 0.1464, 0.7263], ["O", 0.6598, 0.8168, 0.9624], ["O", 0.0121, 0.0014, 0.6636], ["Nb", 0.0356, 0.8009, 0.6951], ["O", 0.0036, 0.1178, 0.728], ["Hf", 0.7987, 0.6061, 0.8531], ["Hf", 0.5157, 0.61, 0.8171], ["O", 0.485, 0.9509, 0.7238], ["N", 0.1411, 0.9739, 0.7197], ["Hf", 0.1598, 0.174, 0.6901], ["O", 0.3275, 0.3052, 0.9153], ["Hf", 0.9204, 0.2305, 0.7531], ["O", 0.878, 0.1103, 0.8457], ["O", 0.6313, 0.8226, 0.7158], ["O", 0.2634, 0.6722, 0.9007], ["Hf", 0.4461, 0.0659, 0.875], ["Hf", 0.039, 0.2465, 0.8753], ["Hf", 0.1056, 0.9231, 0.8652], ["O", 0.7254, 0.5531, 0.8967], ["Nb", 0.8673, 0.9219, 0.8151], ["N", 0.5544, 0.687, 0.7722], ["Hf", 0.1445, 0.5339, 0.6938], ["N", 0.8887, 0.0392, 0.7833], ["O", 0.1878, 0.8362, 0.9621], ["O", 0.6561, 0.4644, 0.7723], ["O", 0.0277, 0.0186, 0.9605], ["O", 0.3313, 0.6625, 0.9606], ["O", 0.0308, 0.4211, 0.8544], ["N", 0.3311, 0.1884, 0.6648], ["O", 0.5092, 0.0002, 0.662], ["O", 0.7501, 0.8569, 0.9035], ["Hf", 0.6487, 0.1544, 0.9338], ["O", 0.6661, 0.3102, 0.9623], ["O", 0.0784, 0.0799, 0.8903], ["O", 0.9492, 0.8337, 0.7785], ["O", 0.6467, 0.8506, 0.8337], ["O", 0.4971, 0.5144, 0.9621], ["O", 0.31, 0.8807, 0.8459], ["O", 0.1548, 0.8346, 0.661], ["O", 0.0953, 0.0269, 0.8264], ["O", 0.8172, 0.1463, 0.6626], ["O", 0.8521, 0.7602, 0.7197], ["O", 0.3286, 0.2973, 0.7196], ["Hf", 0.6569, 0.0064, 0.6887], ["Nb", 0.2749, 0.2242, 0.8226], ["N", 0.2531, 0.9611, 0.9039], ["O", 0.8943, 0.8296, 0.8575], ["O", 0.4968, 0.5781, 0.9057], ["Hf", 0.713, 0.9899, 0.8812], ["Hf", 0.7332, 0.6608, 0.7609], ["Hf", 0.6806, 0.6891, 0.6889], ["O", 0.5933, 0.5296, 0.7202], ["O", 0.0011, 0.4999, 0.6619], ["O", 0.3988, 0.4024, 0.7988], ["N", 0.5309, 0.968, 0.9045], ["Hf", 0.3298, 0.8399, 0.9312], ["O", 0.1364, 0.3918, 0.9095], ["O", 0.9958, 0.4846, 0.9618], ["O", 0.3145, 0.6501, 0.6637], ["Nb", 0.0586, 0.0099, 0.7547], ["O", 0.1571, 0.3345, 0.6647], ["O", 0.074, 0.6702, 0.7125], ["O", 0.9874, 0.3551, 0.7911], ["O", 0.7428, 0.6935, 0.8112]]}, "definitions": "The barrier for holes is the channel's valence edge less the insulator's, and that for electrons is the insulator's conduction edge less the channel's. By our own rule, the glass's valence edge passes over one filled level for every 20 anions, which in oxides usually puts it 0.2 to 0.7 eV under the highest, and with nitrogen can put it further. Its conduction edge passes over up to as many empty levels that are spread over fewer than ten atoms.", "run_times": ["r²SCAN and HSE06 on the channel's crystal (8 atoms): 8 s on 16 vCPUs (Intel Xeon).", "melt, quench and vibrations of the glass with PET-MAD, 6 runs (105 atoms): 1,844 to 2,011 s each on 4 vCPUs (AMD EPYC).", "r²SCAN relaxation of the glass in the DFT code, 6 runs (105 atoms): 207 to 831 s each on 16 vCPUs (AMD EPYC, Intel Xeon).", "levels of the glass in the DFT code, once with HSE06 and twice with dielectric-dependent PBE0, 6 runs (105 atoms): 515 to 968 s each on 16 vCPUs (AMD EPYC, Intel Xeon).", "melt and quench of the insulator on the channel with PET-MAD, 10 runs (269 atoms): 664 to 19,338 s each on 16 vCPUs (AMD EPYC, Intel Xeon).", "r²SCAN relaxation of the stack in the DFT code, 10 runs (365 atoms): 257 to 823 s each on 16 vCPUs (AMD EPYC, Intel Xeon)."]}